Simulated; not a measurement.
{"formula": "CsKPo4", "space_group": "P4/mmm", "property": "band gap", "method": {"name": "HSE06, without phonons or spin–orbit coupling", "program": "dft", "known_error": "In our tests HSE06 closed several narrow gaps, of up to 0.3 eV, and an optical one of 0.75 eV. A zero can also be false where the real crystal has a lower symmetry."}, "notes": ["The calculation keeps the crystal's symmetry, so it could miss a gap that needs orbitals or charges to order, or atoms to pair.", "The remaining notes are on the crystal's structure and ground state.", "Nearly all the compounds of Po from which the hull is built are copies of like elements' compounds, so a missing competing phase is likelier than usual."], "values": {"band_gap_eV": 0.0, "band_gap_with_spin_orbit_eV": null}, "structure": {"cell": {"a": 4.685, "c": 12.067}, "sites": [["Cs", "1a", 0, 0, 0], ["K", "1d", 0.5, 0.5, 0.5], ["Po", "4i", 0, 0.5, 0.2649]], "relaxed_in": "r²SCAN+rVV10", "starting_structure": "a guess, made by putting other elements into another crystal's structure, with its cell estimated from like compounds, by learned potentials and a fit to DFT's volumes"}, "ground_state": {"method": "r²SCAN+rVV10", "program": "dft", "energy_above_hull_meV_per_atom": 42, "band_gap_eV": 0.0, "band_gap_with_spin_orbit_eV": 0.0, "magnetic_order": "none"}, "notes_on_the_results": {"notes": ["HSE06 with spin–orbit coupling wasn't run, since so plain a metal would have no gap with it either.", "The remaining notes are on the crystal's structure and ground state.", "Spin–orbit coupling takes the ground state's density of states at the Fermi level from 0.32 to 0.39 per eV per atom."]}, "run_times": {"this_property": ["HSE06 single point with band energies (6 atoms, 64 k-points, bands at 9 k-points): 36 s on 16 vCPUs (Intel Xeon)."]}}